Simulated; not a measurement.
{"formula": "ScTaCo2Sb2", "space_group": "Pmn2_1", "property": "dielectric response", "method": {"name": "r²SCAN perturbation theory, at 0 K", "program": "dft"}, "notes": ["In our tests on crystals that have gaps under 1.5 eV and no Pb or Bi, the electronic permittivity was up to 40% off.", "The indices and the reflectance, at normal incidence, hold well below the gap and above the vibrations, and the polarisability is by Clausius and Mossotti's relation. A single permittivity is a mean over directions, and the single index and the reflectance follow from the mean electronic permittivity. The principal indices are listed lowest first, and the birefringence is their spread.", "Tensors have x along a and y in the plane of a and b, and a Born tensor is that of the atom at its site's listed position, with a row for each direction of the field. An element's sites are numbered in the structure's order.", "The listed frequencies are harmonic, at Γ and transverse, with each degenerate set given once. Stability away from Γ wasn't calculated.", "The static permittivity is for a cell that keeps its shape, so it leaves out any part from a piezoelectric strain.", "The values leave out spin–orbit coupling.", "The remaining notes are on the crystal's structure and ground state.", "r²SCAN puts the magnetic metals Cr, Fe and Co too low in energy beside many of their compounds, so one that has been made can seem unstable, most of all where that element is among its competing phases."], "caution": "Some of these results are doubtful; see the notes after them.", "structure": {"cell": {"a": 4.22, "b": 8.455, "c": 5.975}, "sites": [["Sc", "2a", 0, 0.1231, 0], ["Ta", "2a", 0, 0.6246, 0.0157], ["Co", "2a", 0, 0.3862, 0.2725], ["Co", "2a", 0, 0.8601, 0.2434], ["Sb", "2a", 0, 0.1241, 0.4999], ["Sb", "2a", 0, 0.6277, 0.5176]], "relaxed_in": "r²SCAN", "starting_structure": "a calculated one from the Open Quantum Materials Database"}, "values": {"static_permittivity": 25.5, "electronic_permittivity": 17.1, "ionic_permittivity": 8.43, "refractive_index": 4.13, "principal_refractive_indices": [4.128, 4.129, 4.131], "birefringence": 0.003, "reflectance_below_the_gap": 0.372, "electronic_polarisability_Å3_per_formula_unit": 21.4, "static_permittivity_tensor": [[25.3, 0, 0], [0, 25.7, 0], [0, 0, 25.4]], "electronic_permittivity_tensor": [[17.0, 0, 0], [0, 17.0, 0], [0, 0, 17.1]], "born_charges_e": [{"site": "Sc", "mean": 2.53, "tensor": [[2.42, 0, 0], [0, 2.73, -0.31], [0, -0.04, 2.44]]}, {"site": "Ta", "mean": 3.37, "tensor": [[3.56, 0, 0], [0, 3.1, 0.28], [0, 0.03, 3.44]]}, {"site": "Co1", "mean": -5.11, "tensor": [[-5.28, 0, 0], [0, -4.74, 0.61], [0, 0.29, -5.32]]}, {"site": "Co2", "mean": -4.78, "tensor": [[-4.64, 0, 0], [0, -5.08, -0.43], [0, -0.19, -4.61]]}, {"site": "Sb1", "mean": 1.9, "tensor": [[2.06, 0, 0], [0, 1.94, 0.11], [0, 0, 1.69]]}, {"site": "Sb2", "mean": 2.09, "tensor": [[1.88, 0, 0], [0, 2.04, -0.21], [0, -0.16, 2.35]]}], "infrared_active_frequencies_cm-1": [95, 100, 106, 113, 128, 152, 158, 161, 165, 174, 183, 194, 222, 225, 227, 235, 238, 243, 245, 253, 256, 264, 265, 270, 278, 283, 290], "permittivity_that_each_adds": [0.12, 0.0, 0.01, 0.01, 0.0, 0.03, 0.0, 0.01, 0.05, 0.02, 0.01, 0.11, 0.48, 0.01, 0.07, 0.67, 1.63, 0.05, 0.88, 0.34, 1.91, 0.72, 1.04, 0.02, 0.07, 0.07, 0.08], "other_optical_frequencies_cm-1": [106, 128, 160, 213, 230, 268], "highest_polar_longitudinal_frequency_cm-1": 310}, "ground_state": {"method": "r²SCAN", "program": "dft", "energy_above_hull_meV_per_atom": 10, "magnetic_order": "none"}, "notes_on_the_results": {"notes": ["The k-mesh may be coarse for the vibrations. It wasn't refined further, since a small error in their forces would change the static permittivity by under 4%.", "The least direct gap is only 1.03 eV in r²SCAN, whose gaps are usually too narrow, so the electronic permittivity and the figures that grow with it may be too large. In our tests r²SCAN's ε∞ was 7% above measurement in GaAs, but 29% in Cu₂O, whose band edge has d states.", "Of the 8.43 that the ions add to the mean permittivity, 1.91 comes from the vibration at 256 cm⁻¹ (kinetic energy 54% Co and 42% Sc), 1.63 from that at 238 cm⁻¹ (65% Co and 24% Sb) and 1.04 from that at 265 cm⁻¹ (59% Sc and 38% Co). The lowest vibration that adds 0.1 or more is at 95 cm⁻¹ (46% Sb and 38% Ta), and adds 0.12. The polar vibrations' mean frequency, weighted by what each adds and taken over inverse squares, is 235 cm⁻¹.", "The lowest optical vibration's kinetic energy is 46% Sb and 38% Ta, and the highest one's 62% Co, 22% Sc and 13% Sb.", "The remaining notes are on the crystal's structure and ground state.", "The crystal lies 10 meV per atom above another structure of this formula, one from our own calculations in space group I-42d.", "Without spin–orbit coupling, a narrow gap in r²SCAN of a compound of Sb, Te, Hg or Tl can be too wide as well as too narrow."], "on_the_method": {"known_error": "In our tests against measurements, in r²SCAN, electronic permittivities over 5, in transition metals' compounds, were typically 16% too high (12 crystals), and static ones from 20 to 40 were 16% off (20, mostly measured at room temperature)."}}, "run_times": {"this_property": ["r²SCAN DFPT Γ-point phonons, permittivity and Born charges with their ground state (12 atoms, 108 k-points, further k-points of its own for the field's response): 86 s on 16 vCPUs (AMD EPYC)."]}}